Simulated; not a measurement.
{"formula": "Ti2NbMo3", "space_group": "Cmmm", "property": "electric field gradients and quadrupole couplings", "method": {"name": "r²SCAN", "program": "dft", "known_error": "In our tests on 74 crystals, 83 quadrupole couplings of various elements lay typically 10% from the measured ones, and within 25% four times in five, though small ones can be far off."}, "notes": ["The gradients are for atoms at rest. Vzz is the tensor's principal value of largest size. A coupling is the size of eQVzz/h, for the isotope's tabulated quadrupole moment Q (Stone, IAEA, INDC(NDS)-0833, 2021). A site's number counts its element's sites in the structure's order."], "caution": "Some of these results are doubtful; see the notes after them.", "structure": {"cell": {"a": 4.499, "b": 13.448, "c": 6.362}, "sites": [["Ti", "2a", 0, 0, 0], ["Ti", "2d", 0, 0, 0.5], ["Ti", "4i", 0, 0.3335, 0], ["Nb", "4j", 0, 0.3356, 0.5], ["Mo", "4l", 0, 0.5, 0.2499], ["Mo", "8n", 0, 0.1671, 0.2506]], "relaxed_in": "r²SCAN", "starting_structure": "a calculated one from the Alexandria database"}, "values": {"sites": {"Ti1": {"Vzz_1e21_V_per_m2": -0.43, "asymmetry": 0.91, "isotope": "49Ti", "quadrupole_coupling_size_MHz": 2.58, "highest_NQR_line_MHz": 0.503}, "Ti2": {"Vzz_1e21_V_per_m2": null}, "Ti3": {"Vzz_1e21_V_per_m2": 0.17, "asymmetry": 0.79, "isotope": "49Ti", "quadrupole_coupling_size_MHz": 1.01, "highest_NQR_line_MHz": 0.202}, "Nb": {"Vzz_1e21_V_per_m2": -0.9, "asymmetry": 0.41, "Vzz_axis": "along c", "isotope": "93Nb", "quadrupole_coupling_size_MHz": 6.94, "highest_NQR_line_MHz": 1.14}, "Mo1": {"Vzz_1e21_V_per_m2": null}, "Mo2": {"Vzz_1e21_V_per_m2": null}}}, "ground_state": {"method": "r²SCAN", "program": "dft", "energy_above_hull_meV_per_atom": 73, "magnetic_order": "none"}, "notes_on_the_results": {"notes": ["In 10²¹ V/m², Vzz comes out as +0.09 (asymmetry 0.82) at Ti2, −0.12 (asymmetry 0.33) at Mo1 and +0.58 (asymmetry 0.47) at Mo2. That isn't given as a value, since it changes much with the k-points.", "At Nb, a coarser mesh of k-points changes the gradient by 9%.", "By Löwdin's projections, Nb's d orbitals hold 4.39 electrons, and dxy + dx²−y² − (dxz + dyz)/2 − dz² is 0.00, with z along the axis of Vzz. These counts move charge from anions to cations, so they compare only between sites with like neighbours, and to about 0.03 electron. A positive imbalance makes Vzz more positive, but uneven p orbitals, which aren't counted, often outweigh it.", "At Ti1 and Ti3, a coarser mesh of k-points may change the gradient by up to a quarter, or by 0.04 × 10²¹ V/m² where it is small.", "Where the asymmetry is near 1, Vzz's sign and axis say little."]}, "run_times": {"this_property": ["r²SCAN single point with electric field gradients, 2 runs (12 atoms): 11 s (480 k-points) and 17 s (960 k-points) on 16 vCPUs (AMD EPYC).", "r²SCAN single point (12 atoms, 480 k-points): 18 s on 16 vCPUs (AMD EPYC).", "Together these used 12 vCPU-minutes."]}}